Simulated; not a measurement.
{"material": "amorphous Si₅₆B₃₃Ti₁₁ oxide", "family": "silicate glasses and oxynitrides", "design": {"base": "Si", "second": "Ti", "second_percent": 11, "third": "B", "third_percent": 33, "fourth": null, "fourth_percent": 0, "nitrogen": 0}, "nominal_atomic_percent": {"B": 11.64, "O": 64.73, "Si": 19.75, "Ti": 3.88}, "method": "The learned potential PET-MAD-S 1.6 cooled 6 melts of about 102 atoms (starting temperature 4000 to 4500 K) at 110 to 120 K/ps, with its pressure corrected to DFT's, to 45% of their starting temperature, and then to 300 K in a few ps. r²SCAN+rVV10 then relaxed each glass's atoms and volume at 0 K. Springs kept the hot anions from pairing. So fast a quench leaves more disorder than a real glass has, and the composition may really crystallise or unmix. VASP then calculated the cells in r²SCAN+rVV10 at one k-point, without spin. A cell counts as relaxed if no force is over 0.15 eV/Å. A learned potential proposes how the ions follow a strain or a field, and directions in which it slides are pinned. That can leave one cell's modulus a fifth too high. The moduli are Voigt's averages, an upper bound. Neighbours are counted within 1.32 times the cation's usual distance to its three nearest anions, and their means are over the cations. The mean bond length averages each kind of bond's median. The formation energy is from the elements' crystals and molecules, whose runs had their own cutoff and k-meshes, with no correction. The electrons' responses are plain r²SCAN's. The spectrum is of independent electrons on a finer mesh, with the empty bands raised by HSE06's shift. Tauc's line is fitted where α is 30,000 to 100,000 per cm, and no gap is given where it ends well below the cells' lowest transitions. The index is at 633 nm, from ε∞ in a finite field, with that spectrum's dispersion.", "check_against_measurements": {"summary": "Against measurements on dense films and bulk glasses of oxides and oxynitrides, this method's mean error, and its root-mean-square error in a change, were: density 1% low and 5% (45 cases); Young's modulus 18% low and 21% (29 cases); index 1% high and 3% (34 cases); dielectric constant κ 3% low and 37% (76 cases); Tauc gap 13% low and 23% (31 cases, and 1 with no value). Over amorphous materials of all sorts, they were 1% high and 2% for 50 bond lengths, and 1% high and 13% for 53 coordination numbers. No formation energy or thermal conductivity was compared.", "properties": {"density": {"bar": "met", "least_change_taken_as_resolved": "12%"}, "Young's modulus": {"bar": "missed, with an error in a change of 21% (23% among films), against a bar of 11% and 64% for predicting no change", "least_change_taken_as_resolved": "26%"}, "refractive index": {"bar": "missed, with an error in a change of 4.1% among films, against a bar of 3.5% and 19% for predicting no change", "least_change_taken_as_resolved": "7%"}, "dielectric constant κ": {"bar": "missed, with an error in a change of 37% (45% among films), against a bar of 15% and 90% for predicting no change", "least_change_taken_as_resolved": "57%"}, "Tauc gap": {"bar": "missed, with an error in a change of 23%, against a bar of 9% and 39% for predicting no change", "least_change_taken_as_resolved": "26%"}, "mean bond length": {"bar": "missed, with an error in a change of 2.7% among films, against a bar of 2% and 22% for predicting no change", "least_change_taken_as_resolved": "4%"}, "mean coordination number": {"bar": "missed, with an error in a change of 13% (15% among films), against a bar of 10% and 69% for predicting no change", "least_change_taken_as_resolved": "17%"}}}, "density_g_per_cm3": {"mean": 2.269, "standard_error": 0.055, "cells": 6}, "youngs_modulus_gpa": {"mean": 50.792, "standard_error": 2.648, "cells": 6}, "refractive_index": {"mean": 1.527, "standard_error": 0.013, "cells": 4}, "static_dielectric_constant": {"mean": 4.162, "standard_error": 0.135, "cells": 4}, "tauc_gap_ev": {"mean": 5.36, "standard_error": 0.225, "cells": 4}, "mean_coordination": {"mean": 3.704, "standard_error": 0.022, "cells": 6}, "mean_bond_length_angstrom": {"mean": 1.578, "standard_error": 0.002, "cells": 6}, "formation_energy_ev_per_atom": {"mean": -2.854, "standard_error": 0.01, "cells": 6}, "reuss_lower_bound_on_youngs_modulus_gpa": 38.151, "neighbours": {"B": {"O": {"number": 2.986, "median_distance_angstrom": 1.367}}, "O": {"B": {"number": 0.543, "median_distance_angstrom": 1.367}, "Si": {"number": 1.215, "median_distance_angstrom": 1.619}, "Ti": {"number": 0.263, "median_distance_angstrom": 1.821}}, "Si": {"O": {"number": 4.008, "median_distance_angstrom": 1.619}}, "Ti": {"O": {"number": 4.333, "median_distance_angstrom": 1.821}}}, "spectrum": {"note": "Near and below the gap it includes the defect states that so fast a quench leaves.", "photon_energy_ev": [4.4, 4.9, 5.4, 5.9, 6.4, 6.9, 7.4, 7.9, 8.4], "epsilon_2": [0.0, 0.004, 0.019, 0.218, 0.768, 0.756, 0.807, 0.894, 0.748]}, "notes_on_the_results": {"remarks": ["HSE06's highest filled and lowest empty levels at Γ, which may be a defect's, lie 5.79, 4.43, 5.41, 5.68 eV apart in the cells. It puts the six levels on each side of the gap 1.37 eV further apart, on average, than r²SCAN does.", "Tauc's line is fitted to the cells' mean r²SCAN spectrum of independent electrons, raised by that much, where α is 30,000 to 100,000 cm⁻¹. α first reaches 10,000 cm⁻¹ at 5.70 eV and 100,000 cm⁻¹ at 6.20 eV.", "The cells' own indices are 1.534, 1.559, 1.507, 1.507, and those cells' mean density is 2.197 g/cm³."]}, "run_times": ["melt and quench on the learned potential PET-MAD-S 1.6 (with VASP's single points, to correct its pressure), 5 runs (102 atoms): 6,243 to 7,185 s each on 4 vCPUs (AMD EPYC).", "r²SCAN+rVV10 relaxation in VASP, 6 runs (102 atoms): 356 to 779 s each on 16 vCPUs (AMD EPYC, Intel Xeon).", "r²SCAN response to a field in VASP, 4 runs (102 atoms): 955 to 2,642 s each on 16 vCPUs (AMD EPYC, Intel Xeon).", "r²SCAN+rVV10 force constants in VASP, 4 runs (102 atoms): 492 to 704 s each on 16 vCPUs (AMD EPYC, Intel Xeon).", "r²SCAN+rVV10 elastic constants in VASP, 6 runs (102 atoms): 813 to 2,664 s each on 16 vCPUs (AMD EPYC, Intel Xeon).", "HSE06 levels in VASP, 4 runs (102 atoms): 145 to 294 s each on 16 vCPUs (AMD EPYC, Intel Xeon).", "r²SCAN optical spectrum in VASP, 4 runs (102 atoms): 525 to 1,085 s each on 16 vCPUs (AMD EPYC).", "r²SCAN response to a field in VASP (again, by damped steps, as the Born charges had missed their sum rule), 3 runs (102 atoms): 1,879 to 2,335 s each on 16 vCPUs (AMD EPYC).", "melt and quench on the learned potential PET-MAD-S 1.6 (102 atoms): 7,324 s on 4 vCPUs (AMD EPYC)."]}